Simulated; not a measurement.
{"formula": "Sc4Ir3Pd", "space_group": "P4/mmm", "property": "optical response and colour of a metal", "method": {"name": "r²SCAN", "program": "dft", "known_error": "In our tests on 21 metals, its reflectance near 633 nm missed the measured one by 4 percentage points in the median, but by 19 to 28 in copper, TiN and AuAl₂, and in an earlier test by 38 in VN."}, "notes": ["The spectrum is that of independent particles, without local fields or spin–orbit coupling. The free electrons' damping isn't calculated, but taken as 0.1 eV. The transitions between bands are smeared by 0.1 eV, and their lifetimes, which would smooth peaks and dips, are left out.", "A reflectance is a flat surface's at normal incidence, and the colour is that of its mirror reflection in daylight. They and ε are means over polarisations. The film is free-standing and has that mean ε, and the sunlight is AM1.5G. The sphere is far smaller than the wavelength, and a value for a range is a mean over photon energy. The dip is the lowest clear local minimum from 390 to 750 nm, and its place is only rough.", "The lowest plasmon is taken as the first energy at which ε₁ rises through zero with an ε₂ under 2, or under 5 if that zero is sharp. The strongest peak of energy loss can lie far higher. Over 8 eV ε₁ often grazes zero, so the plasmon can be many eV wide, and another zero could have counted. Its energy hasn't been tested against measurement."], "values": {"unscreened_plasma_energy_of_free_electrons_eV": 4.78, "least_unscreened_plasma_energy_over_polarisations_eV": 4.13, "polarisation_of_plasmon_and_onset": "along c", "lowest_plasmon_eV": 12.12, "interband_onset_eV": null, "reflectance_percent": {"450 nm": 32, "550 nm": 51, "633 nm": 62, "650 nm": 63}, "permittivity_at_633_nm": {"ε1": -8.0, "ε2": 13}, "dip_in_reflectance": {"wavelength_nm": 410, "reflectance_percent": 29}, "interband_ε2": {"0.5 eV": 80, "0.75 eV": 49, "1 eV": 43, "1.25 eV": 29, "1.5 eV": 21, "2 eV": 12, "3 eV": 6.6, "5 eV": 16}, "plasmonic_quality_−ε1/ε2_at_633_nm": 0.63, "colour_CIELAB": {"L*": 77, "a*": 4, "b*": 23, "C*": 23}, "sunlight_absorbed_by_an_opaque_piece_percent": 39, "daylight_through_a_10_nm_film_percent": 42, "width_of_hyperbolic_range_eV": 0.0, "absorption_of_a_small_sphere_in_water_um2_per_um3": {"400 to 700 nm": 23, "700 to 1350 nm": 4.8}, "mean_interband_ε2_from_800_to_2500_nm": 42}, "structure": {"cell": {"a": 4.52, "c": 6.601}, "sites": [["Sc", "4i", 0, 0.5, 0.2479], ["Ir", "1a", 0, 0, 0], ["Ir", "1b", 0, 0, 0.5], ["Ir", "1c", 0.5, 0.5, 0], ["Pd", "1d", 0.5, 0.5, 0.5]], "relaxed_in": "r²SCAN", "starting_structure": "a calculated one from the Alexandria database"}, "ground_state": {"method": "r²SCAN", "program": "dft", "energy_above_hull_meV_per_atom": 6, "magnetic_order": "none"}, "notes_on_the_results": {"notes": ["The free electrons' plasma energy is 4.78 eV (4.1 across c and 5.9 along c). The plasmon is given for light polarised along c, where the crystal conducts best. That polarisation's ε₁ first rises through zero at 2.53 eV, but with an ε₂ of 5.9 that is too damped to count as a plasmon. The lowest zero that is sharp, or has little loss, is the plasmon at 12.12 eV.", "Up to 8 eV, the mean ε₂ of the transitions between bands has a local peak of 19 at 4.6 eV. For light polarised along c, the ε₂ of the transitions between bands is already over 1 at 0.3 eV, the lowest energy that is looked at, so no onset is given. A clear window, in which it stays under 1 just above the plasmon, is looked for only where the plasmon lies under 5 eV.", "Between 0.5 and 5 eV, a small sphere of it in water absorbs with its most prominent peak at 2.40 eV, where its cross-section for each volume is 32 μm² per μm³ and ε is −1.6 + 6.4i. The sphere's plasmon needs ε₁ near −3.5 and a small ε₂.", "From 4.69 eV to 4.78 eV, ε₁ is negative for one polarisation and positive for another. But to count as hyperbolic it has to be larger in size than ε₂ in both, and no such range is 0.05 eV wide. Within that stretch it comes nearest at 4.74 eV, where ε is −0.61 + 17i across c and 0.86 + 20i along c."]}, "run_times": {"this_property": ["r²SCAN single point with independent-particle optics (8 atoms, 490 k-points, 245-point k-mesh for the optics, 140 bands, k·p interpolation between the k-points): 90 s on 4 vCPUs (AMD EPYC)."]}}